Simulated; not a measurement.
{"formula": "Ti8GaC4", "space_group": "I4/m", "property": "surface energy and work function", "of": {"face": "(3 1 0)", "termination": "Ti, with Ti at 0.80 Å beneath it as cut"}, "method": {"name": "r²SCAN on a slab", "program": "dft", "known_error": "In our r²SCAN tests, work functions were 0.2 eV too low on average and up to 0.7 (37 faces of 16 crystals), and five elements' mean surface energies within 21% of measurement; compounds' are untested."}, "notes": ["The surface stress is rough: in our test on one face of a metal, it went from 0.8 to 1.9 N/m with the mesh and the thickness.", "The cut isn't flat, but goes round some atoms.", "The cut breaks 30.8 Ti–Ti (2.89 to 3.44 Å), 7.7 Ti–C (2.09 Å) and 7.7 Ti–Ga (2.95 Å) bonds per nm², for the two new faces together.", "The slab is bare and stoichiometric. A learned potential (PET-OMat) chose its cut and starting positions, from which r²SCAN relaxed it. A reconstruction may have been missed, and no other thickness was tried."], "values": {"surface_energy_J_per_m2": 2.12, "work_function_eV": 3.74, "tensile_surface_stress_averaged_over_directions_N_per_m": 2.1, "outer_atoms_move_out_from_slab_middle_A": {"Ti": 0.01}}, "structure": {"cell": {"a": 10.552, "c": 3.111}, "sites": [["Ti", "8h", 0.0422, 0.3426, 0], ["Ti", "8h", 0.3128, 0.3529, 0], ["Ga", "2a", 0, 0, 0], ["C", "8h", 0.1547, 0.6774, 0]], "relaxed_in": "r²SCAN", "starting_structure": "a calculated one from the Alexandria database", "slab": {"atoms": 52, "thickness_A": 13.3, "surface_cell": {"a": 3.11, "b": 16.76, "gamma": 84.7}}}, "ground_state": {"method": "r²SCAN", "program": "dft", "energy_above_hull_meV_per_atom": 54, "magnetic_order": "none"}, "run_times": {"this_property": ["The learned potential PET-OMat, first guess at the structure, which DFT may not use (13 atoms): 8 s on 4 vCPUs (Intel Xeon).", "The learned potential PET-OMat, screening and relaxations of candidate slabs, 3 runs (at most 112 atoms): from 45 s (1 face) to 7.0 min (14 faces) on 16 vCPUs, summing to 8.7 min.", "r²SCAN relaxation in a fixed cell (52 atoms, 36 k-points, cell with vacuum, 8 steps): 7 s on one H100 GPU.", "r²SCAN single point, 2 runs: 5 s (26 atoms, 648 k-points) and 6 s (52 atoms, 72 k-points, cell with vacuum) on one H100 GPU.", "r²SCAN single point (13 atoms, 1,440 k-points): 2.2 min on 4 vCPUs (Intel Xeon 6975P-C).", "r²SCAN relaxation in a fixed cell, 3 runs (cell with vacuum): from 66 s (26 atoms, 60 k-points, 6 steps) to 82 s (91 atoms, 16 k-points, 7 steps) on 16 vCPUs (AMD EPYC), summing to 3.8 min.", "r²SCAN single point, 5 runs: from 41 s (13 atoms, 1,296 k-points) to 91 s (52 atoms, 72 k-points, cell with vacuum) on 16 vCPUs (AMD EPYC), summing to 6.0 min.", "Together these used 5.1 vCPU-hours and 18 s of an H100.", "These runs were for 4 cuts of its faces together."]}}